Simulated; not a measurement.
{"what": "The passage of one Re atom through monolayer 1H-WS₂ with one S vacancy in the upper face.", "series": ["Metals through monolayer 1H-WS₂ with one S vacancy in the upper face (the metal changes)", "Re through openings in monolayer 1H-WS₂ (the opening changes)", "Re through sheets with one chalcogen vacancy in the upper face (the sheet changes)"], "method": "Plane-wave PAW DFT in our DFT code, with a smooth cutoff about 420 eV, Gaussian smearing of 0.01 eV, a dipole correction and a search for lower electronic states at each minimum and top. Structures, and every value that names no other method, are from r²SCAN+rVV10 on Γ alone, at its own lattice constant. The values of HSE06+rVV10, rev-vdW-DF2, RPBE are single points at those structures, and not their own minima or saddles. HSE06's rVV10 has our DFT code's own fitted damping. RPBE has no dispersion. Each value under energies includes the change that r²SCAN+rVV10 gave on a Γ-centred 3×3 k-mesh. The periodic cell is neutral, with one guest, and the sheet free-standing, with no substrate, metal film or field. Energies are static, with no zero-point or thermal terms, and with collinear spin and no spin–orbit coupling.", "search": "The learned potential PET-MAD-S 1.6 proposed the structures: it dropped the atom on up to ten spots of each face (or of one, where they're alike) and put it at 16 random places in the sheet, all within 2.4 Å of the defect's middle, and relaxed 14 ways through, of which 3 had their minima relaxed in DFT. The minima and tops given here were then relaxed in r²SCAN+rVV10, with every atom free and the cell fixed, the tops by a climbing elastic band. The atom was also dropped into the widest channel in r²SCAN+rVV10 itself. The path is the lowest over all those hops, which may be joined through copies by symmetry. Hops that looked far lower than the highest weren't climbed. No path was tried on which the atom stays behind in place of one of the sheet's, so a lower route may exist.", "lab_check": "The barriers are unchecked, as we found no measured one for a metal's passage through a known opening. Against related measurements, mostly on supported sheets or bulk crystals, r²SCAN+rVV10 missed two of our marks. Taking a top under the free atom's energy plus 0.3 eV as passable, it gave 4 of 5 reported outcomes (3 of them inferred with DFT's help), but not the only one that was blocked, Au at bilayer silica. For K on graphene it gave a binding 46% (0.46 eV) stronger, and a height just over 7% lower, than those on graphite, against marks of 25% and 7%. It met our marks on 6 bond lengths in graphene's holes (1.2% off on average; 4 are EXAFS fits of N-doped carbon powders) and on adatoms' sites and magnetism (5 of 6 right, but not Co's site).", "known_errors": "The search can miss a lower path or minimum. A second one, with other random starts and twice the effort, moved 5 of 58 random cases' barriers by over 0.1 eV: one down by 0.4 eV (53%), and four up by 8 to 14%. Another learned potential led DFT to a barrier over 0.1 eV lower in 2 of 27 (by 4 to 5%), and to such a deeper minimum in 1 of 28 (by 7% of its binding). Cells about twice as large moved 10 barriers by 0.05 eV on average (1.5% of their mean, but 45% of the smallest), and their binding energies by up to 7%, though the cases that depend most on the k-mesh weren't among them. In 4 cases VASP, on the same structures, differed by up to 0.02 eV in the barrier (at most 8%) and up to 0.13 eV in the binding energy (29% of that one).", "definitions": "A minimum counts if the guest has pulled none of the sheet's atoms from its place and lies within 3.2 Å of the defect's axis, or else only where no other was found. A landing is the lowest such one that an atom dropped from that side relaxed into, which can lie within the sheet, or at which the proposed paths stopped at over 2.1 Å from the middle on that side, if the way from there has the same top. A barrier is the path's top over that landing, so it leaves out the energy to get away again afterwards. The binding energy is the free atom's and the empty sheet's, less that of the deepest minimum that counts, which needn't lie on the path. A height is over the sheet's middle plane, as that lies about the atom. The solid metal is hcp Re.", "empty_sheet": {"cell": "W27S53", "unstrained_lattice_constant_A": 3.17, "faces_are_alike": false, "widest_straight_channel_radius_to_the_nuclei_A": 1.76, "cell_moment_muB": {"r²SCAN+rVV10": 0.0, "HSE06+rVV10": 0.0, "rev-vdW-DF2": 0.0, "RPBE": 0.0}, "highest_filled_and_lowest_empty_level_from_the_upper_vacuum_eV": {"r²SCAN+rVV10": [-5.93, -4.42], "HSE06+rVV10": [-6.2, -4.24]}, "about": "This is the lowest form that was found from starts near the plain cut. One whose atoms have hopped to other sites could be lower.", "largest_move_as_the_opening_relaxed_A": 0.14}, "free_atom_moment_muB": {"r²SCAN+rVV10": 5.0, "HSE06+rVV10": 5.0, "rev-vdW-DF2": 5.0, "RPBE": 5.0}, "outcome": "On the way from below the atom meets a trap, out of which it has to climb about 2.9 eV in r²SCAN+rVV10, more than the barrier from that side.", "energies": {"barrier_from_above_eV": {"r²SCAN+rVV10": 4.32, "HSE06+rVV10": 4.46, "rev-vdW-DF2": 4.22, "RPBE": 4.03}, "barrier_from_below_eV": {"r²SCAN+rVV10": 1.73, "HSE06+rVV10": 1.66, "rev-vdW-DF2": 2.07, "RPBE": 1.82}, "binding_energy_eV": {"r²SCAN+rVV10": 4.67, "HSE06+rVV10": 4.6, "rev-vdW-DF2": 4.53, "RPBE": 3.52}, "top_over_the_free_atom_eV": {"r²SCAN+rVV10": -0.35, "HSE06+rVV10": -0.14, "rev-vdW-DF2": -0.3, "RPBE": 0.51}, "deepest_minimum_over_the_solid_metal_eV": {"r²SCAN+rVV10": 3.29}, "top_over_the_solid_metal_eV": {"r²SCAN+rVV10": 7.61}, "deepest_minimum_over_an_adatom_on_the_perfect_sheet_eV": {"r²SCAN+rVV10": -3.52, "HSE06+rVV10": -3.76, "rev-vdW-DF2": -3.17, "RPBE": -3.08}, "top_over_an_adatom_on_the_perfect_sheet_eV": {"r²SCAN+rVV10": 0.8, "HSE06+rVV10": 0.7, "rev-vdW-DF2": 1.05, "RPBE": 0.95}}, "agreement": {"barrier_from_above": "The 4 functionals span 0.43 eV (10% of r²SCAN+rVV10's value), and agree on the sign.", "binding_energy": "The 4 functionals span 1.15 eV (25% of r²SCAN+rVV10's value), and agree on the sign.", "top_over_the_free_atom": "The 4 functionals span 0.86 eV (246% of r²SCAN+rVV10's value), and differ in sign."}, "rates": {"about": "log₁₀ of the passages a second of an atom at the upper landing, by Arrhenius's law with an assumed, and not calculated, attempt frequency of 10¹³ per second. It leaves out getting away on the far side, and the atom's leaving by easier ways.", "at_100_C": {"r²SCAN+rVV10": -45.3, "HSE06+rVV10": -47.2, "rev-vdW-DF2": -44.0, "RPBE": -41.4, "spread_in_decades": 5.8}, "at_400_C": {"r²SCAN+rVV10": -19.3, "HSE06+rVV10": -20.4, "rev-vdW-DF2": -18.6, "RPBE": -17.2, "spread_in_decades": 3.2}}, "landing_from_above": {"height_A": 1.88, "nearest_neighbours_A": {"W": [2.62, 2.62, 2.63]}, "guest_hirshfeld_moment_muB": 2.6, "guest_bader_charge_e": 0.14, "largest_move_of_a_sheet_atom_A": 0.08, "cell_moment_muB": {"r²SCAN+rVV10": 3.0, "HSE06+rVV10": 3.0, "rev-vdW-DF2": 3.0, "RPBE": 3.0}, "highest_filled_and_lowest_empty_level_from_the_upper_vacuum_eV": {"r²SCAN+rVV10": [-5.48, -3.82], "HSE06+rVV10": [-5.86, -3.68]}}, "landing_from_below": {"height_A": -1.54, "nearest_neighbours_A": {"S": [2.25, 2.25, 2.53, 2.7], "W": [2.29, 2.82, 2.82]}, "guest_hirshfeld_moment_muB": 0.43, "guest_bader_charge_e": 0.48, "sheet_bonds_opened": ["S–W from 2.41 to 3.52 Å", "S–W from 2.41 to 3.52 Å"], "largest_move_of_a_sheet_atom_A": 0.74, "cell_moment_muB": {"r²SCAN+rVV10": 1.0, "HSE06+rVV10": 1.0, "rev-vdW-DF2": 1.0, "RPBE": 1.0}, "highest_filled_and_lowest_empty_level_from_the_upper_vacuum_eV": {"r²SCAN+rVV10": [-5.16, -4.64], "HSE06+rVV10": [-5.48, -4.47]}}, "top_of_the_path": {"height_A": -2.91, "nearest_neighbours_A": {"S": [2.24, 2.26, 2.58], "W": [3.15]}, "guest_hirshfeld_moment_muB": 3.22, "guest_bader_charge_e": 0.69, "largest_move_of_a_sheet_atom_A": 0.18, "cell_moment_muB": {"r²SCAN+rVV10": 3.0, "HSE06+rVV10": 7.0, "rev-vdW-DF2": 3.0, "RPBE": 3.0}, "highest_filled_and_lowest_empty_level_from_the_upper_vacuum_eV": {"r²SCAN+rVV10": [-4.93, -4.56], "HSE06+rVV10": [-5.01, -4.3]}, "energy_of_bending_the_sheet_alone_eV": 0.35}, "path": {"about": "From above to below, in r²SCAN+rVV10, without the finer mesh. Energies count from the landing from above, and the images' include the smearing's entropy.", "steps": [{"minimum_eV": 0.0, "height_A": 1.88, "nearest_neighbours_A": {"W": [2.62, 2.62, 2.63]}}, {"hop": "climbed", "top_eV": 4.25, "images_height_A": [1.88, 1.69, 0.98, 0.5, 0.02, 0.11, -0.25, -0.12, -0.17], "images_eV": [0.0, 0.58, 2.35, 4.25, 4.03, 4.1, 3.36, 2.4, 1.38], "images_cell_moment_muB": [3.0, 3.0, 1.0, 1.0, 1.0, 1.0, 1.0, 1.0, 1.0], "its_dips_relaxed": [{"minimum_eV": 4.01, "height_A": -0.09, "nearest_neighbours_A": {"W": [2.23, 2.38, 2.59, 3.01], "S": [2.3, 2.41, 2.5]}}]}, {"minimum_eV": 1.38, "height_A": -0.17, "nearest_neighbours_A": {"S": [2.35, 2.36, 2.37, 2.43], "W": [2.59, 2.99, 3.04, 3.07, 3.12, 3.18, 3.31]}}, {"hop": "not climbed, as it looked far lower than the highest"}, {"minimum_eV": 1.45, "height_A": -0.26, "nearest_neighbours_A": {"S": [2.33, 2.34, 2.36, 2.4], "W": [2.53, 3.08, 3.1, 3.11, 3.11, 3.17, 3.18]}}, {"hop": "climbed", "top_eV": 3.3, "images_height_A": [-0.26, -0.41, -0.49, -1.15, -1.48, -1.5, -1.51, -1.5, -1.49], "images_eV": [1.45, 2.48, 1.61, 3.18, 3.05, 3.0, 3.3, 2.06, 1.74], "images_cell_moment_muB": [1.0, 1.0, 1.0, 1.0, 1.0, 1.0, 1.0, 1.0, 1.0], "its_dips_relaxed": [{"minimum_eV": 1.53, "height_A": -0.44, "nearest_neighbours_A": {"W": [2.29, 3.02, 3.03, 3.09, 3.32, 3.32], "S": [2.34, 2.34, 2.38, 2.38]}}, {"minimum_eV": 1.4, "height_A": -1.81, "nearest_neighbours_A": {"S": [2.11, 2.46, 2.46], "W": [2.51, 2.51, 2.91]}}]}, {"minimum_eV": 1.74, "height_A": -1.49, "nearest_neighbours_A": {"W": [2.2, 3.27, 3.28], "S": [2.24, 2.24, 2.25]}}, {"hop": "climbed", "top_eV": 3.18, "images_height_A": [-1.49, -1.32, -0.94, -0.46, -0.8, -0.92, -1.15, -1.35, -1.48], "images_eV": [1.74, 1.87, 1.87, 1.54, 1.93, 2.82, 3.18, 3.07, 2.85], "images_cell_moment_muB": [1.0, 1.0, 1.0, 1.0, 1.0, 1.0, 1.0, 1.0, 1.0], "its_dips_relaxed": [{"minimum_eV": 1.53, "height_A": -0.44, "nearest_neighbours_A": {"W": [2.29, 3.02, 3.03, 3.09, 3.32, 3.32], "S": [2.34, 2.34, 2.38, 2.38]}}]}, {"minimum_eV": 2.85, "height_A": -1.48, "nearest_neighbours_A": {"W": [2.27, 2.73, 2.85], "S": [2.27, 2.28, 2.52, 2.56]}}, {"hop": "climbed", "top_eV": 3.57, "images_height_A": [-1.48, -1.6, -1.88, -2.17, -2.43, -2.48, -2.52], "images_eV": [2.85, 3.15, 3.23, 3.57, 3.25, 3.14, 3.12], "images_cell_moment_muB": [1.0, 1.0, 1.0, 3.0, 3.0, 3.0, 3.0]}, {"minimum_eV": 3.12, "height_A": -2.52, "nearest_neighbours_A": {"S": [2.21, 2.23, 2.33], "W": [2.58]}}, {"hop": "climbed", "top_eV": 4.3, "images_height_A": [-2.52, -2.87, -2.91, -2.41, -1.73, -1.54], "images_eV": [3.12, 3.82, 4.3, 3.78, 3.16, 2.52], "images_cell_moment_muB": [3.0, 3.0, 3.0, 3.0, 1.0, 1.0]}, {"minimum_eV": 2.52, "height_A": -1.54, "nearest_neighbours_A": {"S": [2.25, 2.25, 2.53, 2.7], "W": [2.29, 2.82, 2.82]}}], "crosses_this_far_from_the_axis_A": 1.3, "higher_paths_tops_eV": [4.47, 4.62]}, "structures": {"about": "Cartesian positions in Å, from r²SCAN+rVV10, of the guest and of 24 of the sheet's atoms about its way.", "cell": [[14.265, 8.236, 0.0], [-14.265, 8.236, 0.0], [0.0, 0.0, 17.0]], "empty": ["W 3.14 -1.81 -0.03", "S 4.72 -2.72 1.56", "S 4.76 -2.75 -1.56", "W 1.51 0.87 -0.09", "S 3.07 0.00 1.52", "S 3.16 0.02 -1.60", "W 4.73 0.92 0.00", "W -1.51 0.87 -0.09", "S 0.00 0.00 -1.70", "S -1.54 2.66 1.52", "S -1.60 2.73 -1.60", "W 0.00 3.63 -0.03", "S 1.54 2.66 1.52", "S 1.60 2.73 -1.60", "W -1.57 -4.56 0.00", "W -3.14 -1.81 -0.03", "S -1.54 -2.66 1.52", "S -1.56 -2.75 -1.60", "W 1.57 -4.56 0.00", "W 0.00 -1.75 -0.09", "S 1.54 -2.66 1.52", "S 1.56 -2.75 -1.60", "S -3.07 0.00 1.52", "S -3.16 0.02 -1.60"], "landing_from_above": ["Re 0.00 0.00 1.81", "W 3.17 -1.83 -0.02", "S 4.74 -2.74 1.56", "S 4.77 -2.76 -1.56", "W 1.58 0.91 -0.07", "S 3.11 -0.01 1.54", "S 3.20 -0.01 -1.60", "W 4.75 0.91 0.00", "W -1.58 0.91 -0.07", "S 0.00 0.00 -1.64", "S -1.55 2.70 1.54", "S -1.59 2.77 -1.60", "W 0.00 3.66 -0.02", "S 1.55 2.70 1.54", "S 1.59 2.77 -1.60", "W -1.58 -4.57 0.00", "W -3.17 -1.83 -0.02", "S -1.56 -2.69 1.54", "S -1.61 -2.76 -1.60", "W 1.58 -4.57 0.00", "W 0.00 -1.82 -0.07", "S 1.56 -2.69 1.54", "S 1.61 -2.76 -1.60", "S -3.11 -0.01 1.54", "S -3.20 -0.01 -1.60"], "landing_from_below": ["Re 2.41 -1.39 -1.60", "W 3.28 -1.89 0.47", "S 4.96 -2.86 1.82", "S 4.59 -2.65 -1.40", "W 1.63 1.01 -0.33", "S 3.04 0.16 1.53", "S 3.33 0.62 -2.01", "W 4.76 0.99 -0.01", "W -1.44 0.83 -0.21", "S 0.09 -0.05 -1.90", "S -1.49 2.59 1.44", "S -1.58 2.73 -1.67", "W 0.00 3.66 -0.08", "S 1.53 2.65 1.44", "S 1.59 2.92 -1.70", "W -1.62 -4.60 -0.01", "W -3.17 -1.83 -0.08", "S -1.53 -2.65 1.44", "S -1.74 -2.84 -1.70", "W 1.52 -4.62 -0.01", "W -0.06 -1.91 -0.33", "S 1.38 -2.71 1.53", "S 1.13 -3.20 -2.01", "S -2.99 0.00 1.44", "S -3.15 0.01 -1.67"], "top_of_the_path": ["Re 1.28 -1.11 -3.01", "W 3.16 -1.85 -0.06", "S 4.72 -2.73 1.55", "S 4.79 -2.77 -1.57", "W 1.47 0.92 -0.10", "S 3.04 -0.01 1.48", "S 3.15 0.03 -1.65", "W 4.74 0.92 0.00", "W -1.55 0.98 -0.10", "S -0.08 0.09 -1.70", "S -1.55 2.70 1.55", "S -1.63 2.80 -1.61", "W -0.01 3.65 -0.03", "S 1.51 2.66 1.53", "S 1.59 2.76 -1.61", "W -1.56 -4.56 -0.02", "W -3.13 -1.81 -0.05", "S -1.48 -2.64 1.46", "S -1.58 -2.77 -1.65", "W 1.59 -4.64 0.00", "W 0.06 -1.81 -0.18", "S 1.55 -2.70 1.47", "S 1.67 -2.88 -1.67", "S -3.06 0.02 1.51", "S -3.20 0.03 -1.60"]}, "run_times": ["relaxation with r²SCAN+rVV10 in our DFT code (3 atoms): 5 s on 8 vCPUs (AMD EPYC).", "starting structures, relaxed by the learned potential PET-MAD-S 1.6 (80 atoms): 53 s on 4 vCPUs (AMD EPYC).", "r²SCAN+rVV10 relaxations in our DFT code, with searches for lower electronic states, 41 runs (80 to 81 atoms): 63 to 1,620 s each on 16 vCPUs (AMD EPYC, AMD EPYC 9755, Intel Xeon).", "a search for resting places and paths, by the learned potential PET-MAD-S 1.6 (81 atoms): 3,407 s on 8 vCPUs (AMD EPYC).", "r²SCAN+rVV10 climbing elastic band in our DFT code, with a search for lower electronic states at its top, 14 runs (81 atoms): 705 to 4,165 s each on 16 vCPUs (AMD EPYC, Intel Xeon).", "single points in our DFT code, with searches for lower electronic states, by r²SCAN+rVV10, rev-vdW-DF2, RPBE, 5 runs (1 to 81 atoms): 47 to 757 s each on 16 vCPUs (AMD EPYC, Intel Xeon).", "HSE06+rVV10 single point in our DFT code, started from r²SCAN+rVV10's, with searches for lower electronic states, 3 runs (81 atoms): 31 to 67 s each on one H100.", "single points in our DFT code, with searches for lower electronic states, by r²SCAN+rVV10 (80 atoms): 247 s on 16 vCPUs (Intel Xeon).", "HSE06+rVV10 single point in our DFT code, started from r²SCAN+rVV10's, with searches for lower electronic states, 2 runs (1 to 80 atoms): 14 to 29 s each on one H200.", "r²SCAN+rVV10 relaxation of the solid metal in our DFT code (2 atoms): 32 s on 8 vCPUs (AMD EPYC)."]}